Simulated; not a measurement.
{"formula": "Cu2InGaO4", "space_group": "P-3m1", "property": "spin–orbit splittings at the band edges", "method": {"name": "r²SCAN with spin–orbit coupling", "program": "dft", "known_error": "In our tests on 11 semiconductors with no atom heavier than tellurium, r²SCAN's split-off energies were typically 5% under the measured ones (in Carrier and Wei, arXiv:cond-mat/0403409), while its gaps are usually too narrow, and its spin splittings have had only one test against measurement (Sakano et al., arXiv:1205.3005)."}, "notes": ["The bands, and so the gap, were made self-consistent with spin–orbit coupling, with no atom moved.", "The crystal has an inversion, which with time reversal keeps every level twofold, so no band's spins are split.", "The remaining notes are on the crystal's structure and ground state.", "r²SCAN binds monovalent Cu in oxides too weakly against divalent Cu and the metal, by about 0.1 eV for each Cu atom in our test against measurement. So it makes Cu₂O unstable against CuO and Cu, though the real one is stable.", "r²SCAN puts Cu's and Ag's filled d levels too high, so such a compound's gap is typically 0.8 to 1.5 eV too narrow, and can close."], "structure": {"cell": {"a": 3.132, "c": 11.548}, "sites": [["Cu", "2d", "1/3", "2/3", 0.2584], ["In", "1a", 0, 0, 0], ["Ga", "1b", 0, 0, 0.5], ["O", "2d", "1/3", "2/3", 0.0992], ["O", "2d", "1/3", "2/3", 0.4177]], "relaxed_in": "r²SCAN", "starting_structure": "a calculated one from the Open Quantum Materials Database"}, "values": {"r²SCAN_gap_without_the_coupling_eV": 0.8, "r²SCAN_gap_with_the_coupling_eV": 0.8, "valence_top_at": "H", "conduction_bottom_at": "Γ", "valence_spin_splitting_meV": 0, "valence_spin_splitting_coefficient_α_eV_Å": 0, "conduction_spin_splitting_meV": 0, "conduction_spin_splitting_coefficient_α_eV_Å": 0}, "ground_state": {"method": "r²SCAN", "program": "dft", "energy_above_hull_meV_per_atom": 66, "magnetic_order": "none"}, "notes_on_the_results": {"notes": ["Without the coupling, neither edge is a threefold level that lies clear of the other bands, so no split-off energy is given."]}, "run_times": {"this_property": ["r²SCAN+SOC single point with band energies (8 atoms, 225 k-points, with a search for the band edges over many further k-points): 11 s on 16 vCPUs (AMD EPYC)."]}}